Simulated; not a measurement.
{"formula": "KC2O4N5·2H2O", "space_group": "P1", "property": "effective masses", "method": {"name": "r²SCAN+rVV10 without spin–orbit coupling or phonons, as the bare bands' conductivity masses, averaged over each edge's carriers at 300 K", "program": "The DFT code and BoltzTraP2 26.3.1"}, "notes": ["A carrier's mass is the harmonic mean over directions.", "The distance to the next band is the least at one k-point, among the states within 0.1 eV of the edge.", "Values are capped at 50 mₑ. A heavier mass is only rough, and the interpolation's noise can make it far too light.", "Coordinates of k are in the reciprocal axes of the conventional cell.", "The remaining notes are on the crystal's structure and ground state.", "The gap in r²SCAN+rVV10 is typically 20 to 30% too narrow, by our tests."], "caution": "Some of these results are doubtful; see the notes after them.", "values": {"electron_mass_mₑ": 5.7, "electron_masses_by_direction_mₑ": {"at 3° from b": 2.2, "at 31° from [10−1]": 29, "at 13° from [101]": 30}, "electron_mass_within_layers_mₑ": 7.8, "electron_density_of_states_mass_mₑ": 10, "effective_density_of_conduction_states_at_300_K_per_cm3": 8e+20, "conduction_bottom_at": "near k = (0.24, 0.05, −0.1)", "distance_to_the_next_conduction_band_eV": 0.38, "hole_mass_mₑ": 11, "hole_masses_by_direction_mₑ": {"at 3° from a": 4.6, "at 7° from the normal to the ac plane": 27, "normal to the ab plane": "over 50"}, "hole_mass_within_layers_mₑ": 8.5, "hole_density_of_states_mass_mₑ": 14, "effective_density_of_valence_states_at_300_K_per_cm3": 1.3e+21, "valence_top_at": "zone-boundary point k = (0.5, 0, −0.5)", "distance_to_the_next_valence_band_eV": 0.01}, "structure": {"cell": {"a": 4.475, "b": 6.217, "c": 7.6, "alpha": 94.8, "beta": 91.28, "gamma": 109.81}, "sites": [["K", "1a", 0.0115, 0.001, -0.0052], ["C", "1a", 0.2289, 0.4633, 0.5825], ["C", "1a", 0.3474, 0.2075, 0.4546], ["O", "1a", 0.0223, 0.7379, 0.6755], ["O", "1a", 0.3469, 0.6608, 0.8569], ["O", "1a", 0.4399, 0.9403, 0.2613], ["O", "1a", 0.6482, 0.2554, 0.9384], ["O", "1a", 0.6278, 0.981, 0.5328], ["O", "1a", 0.7825, 0.6288, 0.1847], ["N", "1a", 0.1016, 0.4383, 0.4171], ["N", "1a", 0.1804, 0.2698, 0.3326], ["N", "1a", 0.1977, 0.6321, 0.7145], ["N", "1a", 0.3865, 0.323, 0.6139], ["N", "1a", 0.4805, 0.0309, 0.4144], ["H", "1a", 0.5791, 0.2913, 0.8253], ["H", "1a", 0.6236, 0.6829, 0.2381], ["H", "1a", 0.6792, 0.3919, 0.021], ["H", "1a", 0.8896, 0.5809, 0.2802]], "relaxed_in": "r²SCAN+rVV10", "starting_structure": "a calculated one from the Materials Cloud three-dimensional crystals database, as copied in the data set Massive Atomic Diversity"}, "ground_state": {"method": "r²SCAN+rVV10", "program": "dft", "energy_above_hull_meV_per_atom": 482, "magnetic_order": "none"}, "notes_on_the_results": {"notes": ["Holes, whose edge lies at the zone-boundary point k = (0.5, 0, −0.5): 4.61 mₑ at 3° from a, 27.0 at 7° from the normal to the ac plane and 92 normal to the ab plane, with a harmonic mean of 11.3. Within the layers the mass runs from 4.62 mₑ at 2° from a to 52 at 11° from [111], with a harmonic mean of 8.48, or 8.45 with the heavier counted as 50. Their density-of-states mass, with all bands and valleys, is 14.0 mₑ. At the edge's own wavevector, the next band lies 0.10 eV lower. Among the states within 0.1 eV of the edge, that vertical distance falls to about 0.01 eV.", "HSE06 puts the valence top at zone-boundary point k = (0.5, 0, 0), so the holes' masses may differ from these."], "on_the_method": {"known_error": "We have no test on bands as narrow as its electrons' and holes', whose masses depend strongly on the functional, and whose real carriers often hop as small polarons."}}, "run_times": {"this_property": ["r²SCAN+rVV10 single point with band energies, 5 runs (18 atoms, 60 k-points): from 8 s (bands at 146 k-points) to 15 s (bands at 320 k-points) on 16 vCPUs, summing to 59 s.", "BoltzTraP2, band interpolation and Boltzmann transport (18 atoms, 7 bands, 395 irreducible k-points): 6 s on 4 vCPUs (Intel Xeon).", "Together these used 16 vCPU-minutes."]}}